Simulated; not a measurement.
{"formula": "LiFe4CrO8", "space_group": "C2/m", "property": "electric field gradients and quadrupole couplings", "method": {"name": "r²SCAN+U (U = 2.5 eV on Fe and 1 eV on Cr)", "program": "dft", "known_error": "In our tests on 74 crystals, none a known magnet or with a U, 83 quadrupole couplings lay typically 10% from the measured ones, but small ones can be far off, and in four salts with nearly degenerate d orbitals Fe's Mössbauer splittings were mostly 1.6 to 3 times too large."}, "notes": ["The gradients are for atoms at rest. Vzz is the tensor's principal value of largest size. A coupling is the size of eQVzz/h, for the isotope's tabulated quadrupole moment Q (Stone, IAEA, INDC(NDS)-0833, 2021). A site's number counts its element's sites in the structure's order.", "The gradients are those of the magnetic state, whose order, uneven filling of the orbitals or slight distortion can give a site a gradient or an asymmetry that the structure's symmetry forbids. Where it makes a site's atoms differ, the largest is given. An NQR line leaves out the hyperfine field of that order, which would split it.", "The remaining notes are on the crystal's structure and ground state.", "In our tests on oxides, the gap in r²SCAN with a U missed measured ones by 0.5 eV on average, and was about as often too wide as too narrow.", "r²SCAN+U can choose the wrong magnetic order, or give one to a crystal that really has none."], "values": {"sites": {"Li": {"Vzz_1e21_V_per_m2": 0.077, "asymmetry": 0.4, "Vzz_axis": "at 52° to its shortest bond (to O)", "isotope": "7Li", "quadrupole_coupling_size_MHz": 0.074, "highest_NQR_line_MHz": 0.038}, "Fe1": {"Vzz_1e21_V_per_m2": 3.81, "asymmetry": 0.36}, "Fe2": {"Vzz_1e21_V_per_m2": 1.68, "asymmetry": 0.43}, "Cr": {"Vzz_1e21_V_per_m2": 2.41, "asymmetry": 0.06, "isotope": "53Cr", "quadrupole_coupling_size_MHz": 8.72, "highest_NQR_line_MHz": 4.36}, "O1": {"Vzz_1e21_V_per_m2": 2.83, "asymmetry": 0.37, "isotope": "17O", "quadrupole_coupling_size_MHz": 1.75, "highest_NQR_line_MHz": 0.512}, "O2": {"Vzz_1e21_V_per_m2": -4.68, "asymmetry": 0.75, "isotope": "17O", "quadrupole_coupling_size_MHz": 2.89, "highest_NQR_line_MHz": 0.798}, "O3": {"Vzz_1e21_V_per_m2": -4.75, "asymmetry": 0.64, "isotope": "17O", "quadrupole_coupling_size_MHz": 2.94, "highest_NQR_line_MHz": 0.826}}}, "structure": {"cell": {"a": 10.091, "b": 5.9, "c": 5.881, "beta": 124.89}, "sites": [["Li", "2a", 0, 0, 0], ["Fe", "4e", 0.25, 0.25, 0], ["Fe", "4i", 0.3774, 0, 0.6144], ["Cr", "2c", 0, 0, 0.5], ["O", "4i", 0.2424, 0, 0.7506], ["O", "4i", 0.2482, 0, 0.2278], ["O", "8j", 0.009, 0.2382, 0.7465]], "relaxed_in": "r²SCAN+U (U = 2.5 eV on Fe and 1 eV on Cr)", "starting_structure": "a calculated one from the Materials Project"}, "ground_state": {"method": "r²SCAN+U", "program": "dft", "energy_above_hull_meV_per_atom": 13, "magnetic_order": "ferrimagnetic"}, "run_times": {"this_property": ["r²SCAN+U single point with electric field gradients (14 atoms, 300 k-points, spin-polarised): 46 s on 16 vCPUs (Intel Xeon)."]}}